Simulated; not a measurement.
{"formula": "RbCuZrS3", "space_group": "Cmcm", "property": "cell", "units": {"volume": "Å³ per atom", "a": "Å", "b": "Å", "c": "Å"}, "notes": ["A calculated cell leaves out zero-point and thermal expansion, unless its method names them.", "The starting structure is a calculated one from the Alexandria database, with 12 atoms in the primitive cell.", "A method without structure_from relaxed the crystal itself. Its time sums all of its runs on this crystal, with any search of magnetic orders. A method with structure_from starts from that ground state, whose runs its time leaves out, and so does one with relaxed_again_from, which then relaxes the crystal by its own method. Runs on elements and free atoms, which many crystals share, are mostly left out too. Machines differ, so like runs' times can differ severalfold. K-points are counted before symmetry."], "calculated": {"the local density approximation": [{"method": "LDA", "program": "our DFT code", "values": {"volume": 20.98, "a": 3.679, "b": 14.241, "c": 9.61}, "vCPU_hours": 0.087, "longest_run": "Our DFT code, LDA relaxation (12 atoms, 80 k-points, 6 steps): 12 s on 4 vCPUs (AMD EPYC)"}], "GGAs": [{"method": "AM05", "program": "VASP 6.6.1", "values": {"volume": 22.33, "a": 3.729, "b": 14.816, "c": 9.701}}, {"method": "BLYP", "program": "our DFT code", "values": {"volume": 24.69, "a": 3.865, "b": 15.249, "c": 10.051}, "vCPU_hours": 0.089, "longest_run": "Our DFT code, BLYP relaxation (12 atoms, 80 k-points, 6 steps): 14 s on 4 vCPUs (AMD EPYC)"}, {"method": "PBE", "program": "VASP 6.6.1", "values": {"volume": 23.21, "a": 3.784, "b": 14.96, "c": 9.842}}, {"method": "PBE", "program": "our DFT code", "values": {"volume": 23.19, "a": 3.78, "b": 14.955, "c": 9.845}, "vCPU_hours": 0.073, "longest_run": "Our DFT code, PBE single point with band energies (12 atoms, 96 k-points, bands at 99 k-points): 12 s on 4 vCPUs (AMD EPYC)"}, {"method": "PBEsol", "program": "our DFT code", "values": {"volume": 21.89, "a": 3.716, "b": 14.581, "c": 9.697}, "vCPU_hours": 0.086, "longest_run": "Our DFT code, PBEsol relaxation (12 atoms, 80 k-points, 6 steps): 13 s on 4 vCPUs (AMD EPYC)"}, {"method": "PBEsol", "program": "VASP 6.6.1", "values": {"volume": 21.92, "a": 3.721, "b": 14.576, "c": 9.698}}, {"method": "revPBE", "program": "our DFT code", "values": {"volume": 24.13, "a": 3.816, "b": 15.293, "c": 9.925}, "vCPU_hours": 0.079, "longest_run": "Our DFT code, revPBE relaxation (12 atoms, 80 k-points, 6 steps): 14 s on 4 vCPUs (AMD EPYC)"}, {"method": "RPBE", "program": "our DFT code", "values": {"volume": 24.42, "a": 3.829, "b": 15.378, "c": 9.954}, "vCPU_hours": 0.081, "longest_run": "Our DFT code, RPBE relaxation (12 atoms, 80 k-points, 6 steps): 14 s on 4 vCPUs (AMD EPYC)"}], "GGAs with dispersion forces": [{"method": "BEEF-vdW", "program": "VASP 6.6.1", "values": {"volume": 23.48, "a": 3.801, "b": 14.993, "c": 9.888}}, {"method": "optB86b-vdW", "program": "VASP 6.6.1", "values": {"volume": 22.18, "a": 3.746, "b": 14.536, "c": 9.774}}, {"method": "optB88-vdW", "program": "VASP 6.6.1", "values": {"volume": 22.52, "a": 3.772, "b": 14.571, "c": 9.836}}, {"method": "PBE+D3", "program": "our DFT code", "values": {"volume": 21.9, "a": 3.722, "b": 14.515, "c": 9.726}, "vCPU_hours": 0.087, "longest_run": "Our DFT code, PBE+D3 relaxation (12 atoms, 80 k-points, 6 steps): 12 s on 4 vCPUs (AMD EPYC)"}, {"method": "rev-vdW-DF2", "program": "VASP 6.6.1", "values": {"volume": 22.22, "a": 3.751, "b": 14.534, "c": 9.783}}, {"method": "revPBE+D3", "program": "our DFT code", "values": {"volume": 21.65, "a": 3.697, "b": 14.507, "c": 9.686}, "vCPU_hours": 0.093, "longest_run": "Our DFT code, revPBE+D3 relaxation (12 atoms, 80 k-points, 6 steps): 13 s on 4 vCPUs (AMD EPYC)"}, {"method": "rVV10", "program": "VASP 6.6.1", "values": {"volume": 22.76, "a": 3.797, "b": 14.54, "c": 9.893}}, {"method": "vdW-DF-cx", "program": "VASP 6.6.1", "values": {"volume": 21.88, "a": 3.726, "b": 14.502, "c": 9.72}}, {"method": "vdW-DF2", "program": "VASP 6.6.1", "values": {"volume": 24.35, "a": 3.883, "b": 14.896, "c": 10.106}}, {"method": "vdW-DF3-opt2", "program": "VASP 6.6.1", "values": {"volume": 22.07, "a": 3.744, "b": 14.487, "c": 9.766}}], "meta-GGAs": [{"method": "LAK", "program": "VASP 6.6.1", "values": {"volume": 23.23, "a": 3.816, "b": 14.694, "c": 9.942}}, {"method": "MS2", "program": "VASP 6.6.1", "values": {"volume": 22.5, "a": 3.749, "b": 14.756, "c": 9.759}}, {"method": "revTPSS", "program": "VASP 6.6.1", "values": {"volume": 22.63, "a": 3.745, "b": 14.874, "c": 9.749}}, {"method": "r²SCAN", "program": "our DFT code", "values": {"volume": 22.74, "a": 3.767, "b": 14.742, "c": 9.83}, "vCPU_hours": 0.34, "longest_run": "Our DFT code, r²SCAN single point with band energies (12 atoms, 120 k-points, bands at 118 k-points): 53 s on 16 vCPUs (Intel Xeon)"}, {"method": "r²SCAN", "program": "VASP 6.6.1", "values": {"volume": 22.74, "a": 3.767, "b": 14.745, "c": 9.825}}, {"method": "r²SCAN", "program": "ABINIT 10.8.3", "values": {"volume": 22.85, "a": 3.771, "b": 14.789, "c": 9.831}}, {"method": "r²SCAN+D3", "program": "our DFT code", "values": {"volume": 22.13, "a": 3.744, "b": 14.507, "c": 9.78}, "vCPU_hours": 0.12, "longest_run": "Our DFT code, r²SCAN+D3 single point (12 atoms, 48 k-points, spin-polarised): 10 s on 4 vCPUs (AMD EPYC)"}, {"method": "r²SCAN+D4", "program": "our DFT code", "values": {"volume": 22.41, "a": 3.753, "b": 14.617, "c": 9.804}, "vCPU_hours": 0.13, "longest_run": "Our DFT code, r²SCAN+D4 single point (12 atoms, 192 k-points): 11 s on 4 vCPUs (AMD EPYC)"}, {"method": "r²SCAN+rVV10", "program": "our DFT code", "values": {"volume": 22.21, "a": 3.748, "b": 14.527, "c": 9.792}, "vCPU_hours": 0.12, "longest_run": "Our DFT code, r²SCAN+rVV10 single point (12 atoms, 192 k-points): 11 s on 4 vCPUs (AMD EPYC)"}], "hybrid functionals": [{"method": "B3LYP", "program": "our DFT code", "values": {"volume": 24.07, "a": 3.839, "b": 15.069, "c": 9.985}, "vCPU_hours": 1.9, "longest_run": "Our DFT code, B3LYP single point (12 atoms, 48 k-points, spin-polarised): 1.7 min on 16 vCPUs (AMD EPYC)"}, {"method": "HSE06", "program": "our DFT code", "values": {"volume": 22.87, "a": 3.772, "b": 14.82, "c": 9.819}, "vCPU_hours": 3.0, "longest_run": "Our DFT code, HSE06 single point (12 atoms, 48 k-points, spin-polarised): 4.7 min on 16 vCPUs (Intel Xeon)"}, {"method": "HSE06+D3", "program": "our DFT code", "values": {"volume": 21.25, "a": 3.702, "b": 14.238, "c": 9.679}, "vCPU_hours": 1.6, "longest_run": "Our DFT code, HSE06+D3 single point (12 atoms, 48 k-points, spin-polarised): 2.6 min on 16 vCPUs (Intel Xeon)"}, {"method": "HSEsol", "program": "our DFT code", "values": {"volume": 22.01, "a": 3.73, "b": 14.576, "c": 9.717}, "vCPU_hours": 4.2, "longest_run": "Our DFT code, HSEsol relaxation (12 atoms, 48 k-points, 5 steps): 5.8 min on 16 vCPUs (Intel Xeon)"}, {"method": "PBE0", "program": "our DFT code", "values": {"volume": 22.84, "a": 3.77, "b": 14.813, "c": 9.815}, "vCPU_hours": 1.8, "longest_run": "Our DFT code, PBE0 single point (12 atoms, 48 k-points, spin-polarised): 97 s on 16 vCPUs (AMD EPYC)"}, {"method": "r²SCAN0", "program": "our DFT code", "values": {"volume": 22.64, "a": 3.765, "b": 14.699, "c": 9.819}, "vCPU_hours": 1.7, "longest_run": "Our DFT code, r²SCAN0 single point (12 atoms, 48 k-points, spin-polarised): 1.7 min on 16 vCPUs (AMD EPYC)"}, {"method": "r²SCANh", "program": "our DFT code", "values": {"volume": 22.7, "a": 3.767, "b": 14.723, "c": 9.822}, "vCPU_hours": 2.5, "longest_run": "Our DFT code, r²SCANh single point (12 atoms, 48 k-points, spin-polarised): 3.7 min on 16 vCPUs (Intel Xeon)"}]}, "without_a_value": [{"methods": ["SCAN in VASP"], "why": "Our set-up doesn't run it."}, {"methods": ["r²SCAN-L in VASP"], "why": "Our set-up doesn't run it."}, {"methods": ["OFR2 in VASP"], "why": "Our set-up doesn't run it."}]}